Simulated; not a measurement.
{"material": "amorphous Ta₅₄Al₂₉Ti₁₇ oxide", "family": "optical oxide films and glasses", "design": {"base": "Ta", "second": "Al", "second_percent": 29, "third": "Ti", "third_percent": 17, "fourth": null, "fourth_percent": 0}, "nominal_atomic_percent": {"Al": 9.28, "O": 68.0, "Ta": 17.28, "Ti": 5.44}, "method": "One cell of this glass, which learned potentials quenched from the melt and DFT then relaxed. One cell's values scatter about the glass's. Springs kept the hot anions from pairing. So fast a quench leaves more disorder than a real glass has, and the composition may really crystallise or unmix. VASP then calculated the cells in r²SCAN+rVV10 at one k-point, without spin. A cell counts as relaxed if no force is over 0.15 eV/Å. A learned potential proposes how the ions follow a strain or a field, and directions in which it slides are pinned. That can leave one cell's modulus a fifth too high. The moduli are Voigt's averages, an upper bound. Neighbours are counted within 1.32 times the cation's usual distance to its three nearest anions, and their means are over the cations. The mean bond length averages each kind of bond's median. The formation energy is from the elements' crystals and molecules, whose runs had their own cutoff and k-meshes, with no correction. The electrons' responses are plain r²SCAN's. The spectrum is of independent electrons on a finer mesh, with the empty bands raised by HSE06's shift. Tauc's line is fitted where α is 30,000 to 200,000 per cm, and no gap is given where it ends well below the cells' lowest transitions. The index is at 633 nm, from ε∞ in a finite field, with that spectrum's dispersion.", "check_against_measurements": {"summary": "Against measurements on dense films and bulk glasses of oxides and oxynitrides, this method's mean error, and its root-mean-square error in a change, were: density 1% low and 5% (45 cases); Young's modulus 18% low and 21% (29 cases); index 1% high and 3% (34 cases); dielectric constant κ 3% low and 37% (76 cases); Tauc gap 13% low and 23% (31 cases, and 1 with no value). Over amorphous materials of all sorts, they were 1% high and 2% for 50 bond lengths, and 1% high and 13% for 53 coordination numbers. No formation energy or thermal conductivity was compared.", "properties": {"density": {"bar": "met", "least_change_taken_as_resolved": "12%"}, "Young's modulus": {"bar": "missed, with an error in a change of 21% (23% among films), against a bar of 11% and 64% for predicting no change", "least_change_taken_as_resolved": "26%"}, "refractive index": {"bar": "missed, with an error in a change of 4.1% among films, against a bar of 3.5% and 19% for predicting no change", "least_change_taken_as_resolved": "7%"}, "dielectric constant κ": {"bar": "missed, with an error in a change of 37% (45% among films), against a bar of 15% and 90% for predicting no change", "least_change_taken_as_resolved": "57%"}, "Tauc gap": {"bar": "missed, with an error in a change of 23%, against a bar of 9% and 39% for predicting no change", "least_change_taken_as_resolved": "26%"}, "mean bond length": {"bar": "missed, with an error in a change of 2.7% among films, against a bar of 2% and 22% for predicting no change", "least_change_taken_as_resolved": "4%"}, "mean coordination number": {"bar": "missed, with an error in a change of 13% (15% among films), against a bar of 10% and 69% for predicting no change", "least_change_taken_as_resolved": "17%"}}}, "atoms_in_the_cell": {"Al": 9, "O": 66, "Ta": 17, "Ti": 5}, "density_g_per_cm3": 5.838, "youngs_modulus_gpa": 92.044, "mean_coordination": 5.032, "mean_bond_length_angstrom": 1.9, "formation_energy_ev_per_atom": -3.089, "static_dielectric_constant": 15.394, "refractive_index": 1.986, "tauc_gap_ev": 4.751, "bulk_modulus_gpa": 65.105, "shear_modulus_gpa": 36.399, "electronic_dielectric_constant": 3.8, "hse06_gap_between_levels_at_gamma_ev": 4.404, "failures": [], "structure_from_the_learned_potential": {"cubic_cell_side_angstrom": 11.022, "positions_angstrom": {"Al": [[7.751, 5.475, 10.38], [9.432, 0.877, 3.703], [9.364, 7.287, 3.48], [10.56, 9.564, 4.126], [1.871, 10.42, 10.769], [8.564, 8.302, 6.413], [10.367, 10.561, 10.204], [6.016, 5.781, 1.622], [2.04, 1.606, 3.365]], "O": [[6.472, 10.293, 2.205], [5.849, 10.099, 6.301], [0.982, 6.998, 6.766], [2.275, 2.444, 1.788], [0.714, 9.508, 9.788], [9.315, 5.954, 11.016], [8.462, 1.538, 6.73], [9.406, 10.315, 2.825], [7.447, 4.823, 2.065], [2.472, 2.962, 8.446], [4.35, 0.891, 1.125], [10.785, 8.091, 2.863], [8.376, 10.029, 6.718], [9.063, 4.912, 6.616], [7.533, 5.813, 8.687], [10.617, 4.621, 9.026], [9.084, 2.642, 3.564], [6.919, 4.384, 4.901], [2.056, 5.011, 10.578], [3.261, 0.313, 3.484], [2.814, 8.696, 8.211], [9.438, 8.344, 4.879], [7.495, 3.732, 10.452], [9.423, 9.765, 0.317], [0.894, 6.964, 0.823], [4.013, 8.14, 5.612], [1.369, 9.379, 4.09], [4.3, 3.087, 3.457], [5.16, 1.574, 8.44], [9.624, 0.309, 8.903], [6.728, 0.902, 10.678], [4.342, 2.742, 10.491], [9.528, 5.612, 3.842], [3.022, 0.272, 9.889], [5.224, 10.003, 9.004], [6.329, 6.386, 11.017], [2.112, 9.584, 1.267], [8.164, 7.763, 2.324], [4.524, 4.8, 1.236], [4.435, 5.024, 9.13], [4.411, 5.439, 4.934], [0.566, 0.683, 11.008], [0.322, 1.63, 7.184], [7.088, 8.826, 10.943], [0.252, 1.357, 2.879], [2.658, 6.864, 3.07], [4.143, 9.008, 3.3], [3.235, 10.457, 6.331], [9.304, 1.845, 0.95], [5.388, 7.732, 8.306], [0.686, 4.453, 6.494], [4.695, 9.681, 0.323], [10.344, 0.099, 5.039], [6.181, 2.593, 1.712], [3.63, 3.249, 6.43], [9.556, 7.387, 7.533], [0.116, 9.746, 7.139], [1.78, 2.327, 4.899], [5.802, 4.149, 7.124], [5.601, 6.812, 2.923], [3.882, 7.352, 10.777], [0.425, 6.888, 9.189], [7.732, 0.496, 4.278], [0.038, 3.953, 0.821], [5.792, 1.903, 5.549], [7.232, 7.117, 6.143]], "Ta": [[7.29, 5.433, 6.944], [8.063, 9.418, 1.52], [1.008, 8.392, 8.075], [4.291, 2.807, 1.463], [10.637, 5.79, 7.506], [4.492, 9.133, 7.199], [4.992, 3.619, 5.131], [1.513, 8.037, 2.17], [4.325, 3.289, 8.38], [5.477, 8.26, 10.153], [8.28, 4.285, 3.616], [0.111, 2.128, 1.156], [1.592, 2.879, 6.664], [7.051, 0.545, 5.931], [9.939, 0.309, 7.066], [0.091, 5.551, 10.666], [4.85, 0.583, 10.097]], "Ti": [[3.695, 5.55, 10.678], [4.248, 7.021, 4.036], [7.488, 2.307, 0.444], [3.045, 9.874, 4.644], [4.67, 10.285, 2.059]]}}, "structure_relaxed_by_dft": {"cubic_cell_side_angstrom": 10.949, "positions_angstrom": {"Al": [[7.756, 5.436, 10.345], [9.342, 0.922, 3.634], [9.406, 7.275, 3.387], [10.47, 9.563, 4.09], [1.848, 10.407, 10.622], [8.539, 8.253, 6.345], [10.249, 10.531, 10.157], [5.974, 5.76, 1.631], [2.034, 1.536, 3.362]], "O": [[6.219, 10.031, 2.244], [5.743, 9.986, 6.084], [1.01, 6.959, 6.701], [2.274, 2.396, 1.794], [0.663, 9.486, 9.694], [9.285, 5.979, 0.066], [8.327, 1.566, 6.656], [9.267, 10.26, 2.82], [7.398, 4.811, 2.083], [2.488, 2.844, 8.431], [4.32, 0.847, 1.092], [10.796, 8.14, 2.779], [8.262, 9.971, 6.63], [9.039, 4.902, 6.535], [7.564, 5.788, 8.653], [10.556, 4.617, 9.017], [9.109, 2.688, 3.538], [6.887, 4.37, 4.892], [2.032, 4.879, 10.502], [3.306, 0.273, 3.451], [2.792, 8.636, 8.145], [9.422, 8.292, 4.821], [7.49, 3.696, 10.423], [9.332, 9.715, 0.35], [1.053, 6.975, 0.84], [3.928, 8.149, 5.488], [1.33, 9.406, 4.132], [4.274, 3.102, 3.446], [5.232, 1.546, 8.361], [9.456, 0.312, 8.859], [6.728, 0.798, 10.668], [4.404, 2.674, 10.421], [9.566, 5.613, 3.782], [3.031, 0.278, 9.719], [5.254, 9.909, 8.842], [6.308, 6.335, 10.946], [2.15, 9.644, 1.212], [8.115, 7.705, 2.306], [4.529, 4.726, 1.221], [4.432, 4.987, 9.095], [4.388, 5.436, 5.019], [0.558, 0.745, 10.868], [0.269, 1.647, 7.203], [7.038, 8.757, 10.848], [0.271, 1.287, 2.858], [2.466, 6.594, 3.166], [3.663, 8.755, 3.036], [3.181, 10.425, 6.332], [9.254, 1.793, 1.009], [5.338, 7.603, 8.191], [0.729, 4.424, 6.464], [4.658, 9.614, 0.181], [10.21, 0.162, 5.0], [6.19, 2.518, 1.757], [3.611, 3.29, 6.433], [9.549, 7.395, 7.501], [0.078, 9.727, 7.051], [1.812, 2.198, 4.923], [5.81, 4.092, 7.113], [5.459, 6.789, 2.892], [3.862, 7.278, 10.743], [0.468, 6.865, 9.149], [7.616, 0.597, 4.149], [0.031, 3.98, 0.897], [5.665, 1.861, 5.511], [7.195, 7.092, 6.097]], "Ta": [[7.261, 5.412, 6.909], [7.944, 9.367, 1.532], [0.964, 8.37, 7.991], [4.31, 2.754, 1.493], [10.6, 5.745, 7.475], [4.469, 9.074, 7.163], [4.982, 3.615, 5.132], [1.667, 8.058, 2.236], [4.343, 3.239, 8.353], [5.455, 8.14, 10.049], [8.282, 4.311, 3.621], [0.162, 2.148, 1.164], [1.6, 2.831, 6.666], [6.963, 0.523, 5.82], [9.81, 0.355, 7.029], [0.144, 5.596, 10.663], [4.858, 0.549, 10.011]], "Ti": [[3.653, 5.479, 10.622], [4.081, 6.905, 4.01], [7.48, 2.245, 0.466], [3.013, 9.811, 4.671], [4.442, 10.122, 1.957]]}}, "run_times": ["melt and quench on the learned potential PET-MAD-S 1.6 (with VASP's single points, to correct its pressure), 6 runs (97 to 103 atoms): 5,691 to 6,583 s each on 4 vCPUs (AMD EPYC).", "r²SCAN+rVV10 relaxation in VASP, 6 runs (97 to 103 atoms): 444 to 2,624 s each on 16 vCPUs (AMD EPYC, Intel Xeon).", "r²SCAN response to a field in VASP, 4 runs (97 to 100 atoms): 1,545 to 2,789 s each on 16 vCPUs (AMD EPYC).", "r²SCAN+rVV10 force constants in VASP, 4 runs (97 to 100 atoms): 546 to 872 s each on 16 vCPUs (AMD EPYC, Intel Xeon).", "r²SCAN+rVV10 elastic constants in VASP, 6 runs (97 to 103 atoms): 770 to 1,611 s each on 16 vCPUs (AMD EPYC, Intel Xeon).", "HSE06 levels in VASP, 4 runs (97 to 100 atoms): 164 to 344 s each on 16 vCPUs (AMD EPYC, Intel Xeon).", "r²SCAN optical spectrum in VASP, 4 runs (97 to 100 atoms): 427 to 977 s each on 16 vCPUs (AMD EPYC, Intel Xeon).", "r²SCAN response to a field in VASP (again, by damped steps, as the Born charges had missed their sum rule) (100 atoms): 1,703 s on 16 vCPUs (Intel Xeon)."]}